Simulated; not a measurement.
{"formula": "Ba2PdAgAl6", "space_group": "R-3m", "property": "plasma frequency and Fermi velocity", "method": {"name": "r²SCAN", "program": "The DFT code and BoltzTraP2 26.3.1", "known_error": "In our tests on 28 metals, its plasma frequencies missed the measured ones by 13% in the median and were mostly too high, most of all in the magnets Fe and FeSn, at 1.7 and 2.6 times the measured."}, "notes": ["BoltzTraP2 interpolated the bands from 288 irreducible k-points. The sums over the Fermi surface are at 300 K, without spin–orbit coupling. The plasma frequency is Drude's, unscreened. All electrons are taken to have one mean free path λ, which isn't calculated. Correlations that make electrons heavier are left out."], "structure": {"cell": {"a": 6.669, "c": 18.388}, "sites": [["Ba", "6c", 0, 0, 0.2009], ["Pd", "3a", 0, 0, 0], ["Ag", "3b", 0, 0, 0.5], ["Al", "18h", 0.1312, 0.8688, 0.622]], "relaxed_in": "r²SCAN", "starting_structure": "a calculated one from the Alexandria database"}, "values": {"plasma_frequency_eV": 3.14, "rms_fermi_velocity_1e5_m_per_s": 6.43, "resistivity_times_mean_free_path_1e-16_ohm_m2": 33.5, "lowest_plasma_frequency_eV": 3.03, "highest_plasma_frequency_eV": 3.34, "resistivity_times_mean_free_path_along_best_axis_1e-16_ohm_m2": 31.2, "resistivity_times_mean_free_path_along_worst_axis_1e-16_ohm_m2": 34.7}, "ground_state": {"method": "r²SCAN", "program": "dft", "energy_above_hull_meV_per_atom": 38, "magnetic_order": "none"}, "notes_on_the_results": {"notes": ["The plasma frequency is 3.03 eV in the ab plane and 3.34 along c, with a root mean square of 3.14. On their own k-mesh, these sums have 0.22 states per eV and atom at the Fermi level.", "The resistivity times λ is 34.7 × 10⁻¹⁶ Ω m² in the ab plane and 31.2 along c, with a harmonic mean of 33.5."]}, "run_times": {"this_property": ["r²SCAN single point with band energies (10 atoms, 6×6×6 k-mesh, bands at 44 k-points): 14 s on 4 vCPUs (AMD EPYC).", "r²SCAN single point with band energies, 4 runs (10 atoms, 6×6×6 k-mesh): from 6 s (bands at 111 k-points) to 13 s (bands at 320 k-points) on 16 vCPUs (AMD EPYC), summing to 40 s.", "BoltzTraP2, band interpolation and Boltzmann transport, 3 runs (10 atoms): from 5 s (4 bands, 44 irreducible k-points) to 6 s (5 bands, 111 irreducible k-points) on 4 vCPUs (AMD EPYC), summing to 16 s.", "Together these used 13 vCPU-minutes."]}}